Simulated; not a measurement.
{"formula": "Cs3NaSe2", "space_group": "Ibam", "property": "effective masses", "method": {"name": "r²SCAN+rVV10 without spin–orbit coupling or phonons, as the bare bands' conductivity masses, averaged over each edge's carriers at 300 K", "program": "The DFT code and BoltzTraP2 26.3.1", "known_error": "We have no test on bands as narrow as its holes', whose masses depend strongly on the functional, and whose real carriers often hop as small polarons, while in our tests the electrons' masses of 12 semiconductors were 8% off HSE06's."}, "notes": ["A carrier's mass is the harmonic mean over directions.", "The distance to the next band is the least at one k-point, among the states within 0.1 eV of the edge.", "Values are capped at 50 mₑ. A heavier mass is only rough, and the interpolation's noise can make it far too light.", "Coordinates of k are in the reciprocal axes of the conventional cell.", "The remaining notes are on the crystal's structure and ground state.", "The gap in r²SCAN+rVV10 is typically 20 to 30% too narrow, by our tests."], "structure": {"cell": {"a": 8.18, "b": 15.948, "c": 7.31}, "sites": [["Cs", "4a", 0, 0, 0.25], ["Cs", "8j", 0.2115, 0.324, 0], ["Na", "4b", 0.5, 0, 0.25], ["Se", "8j", 0.2015, 0.6061, 0]], "relaxed_in": "r²SCAN+rVV10", "starting_structure": "a calculated one from the Alexandria database"}, "values": {"electron_mass_mₑ": 0.33, "electron_masses_by_direction_mₑ": {"along a": 0.28, "along b": 0.34, "along c": 0.37}, "electron_density_of_states_mass_mₑ": 0.32, "effective_density_of_conduction_states_at_300_K_per_cm3": 4.5e+18, "conduction_bottom_at": "Γ", "distance_to_the_next_conduction_band_eV": 0.6, "hole_mass_mₑ": 3.4, "hole_masses_by_direction_mₑ": {"along c": 1.7, "along a": 3.9, "along b": "over 50"}, "hole_density_of_states_mass_mₑ": 6.2, "effective_density_of_valence_states_at_300_K_per_cm3": 3.9e+20, "valence_top_at": "near k = (0.52, 0, 0)", "distance_to_the_next_valence_band_eV": 0.0}, "ground_state": {"method": "r²SCAN+rVV10", "program": "dft", "energy_above_hull_meV_per_atom": 50, "magnetic_order": "none"}, "notes_on_the_results": {"notes": ["Holes, whose edge lies at a point near k = (0.52, 0, 0): 1.66 mₑ along c, 3.86 along a and 65 along b, with a harmonic mean of 3.42. Their density-of-states mass, with all bands and valleys, is 6.21 mₑ. At the edge's own wavevector, the next band lies 0.15 eV lower. Among the states within 0.1 eV of the edge, that vertical distance falls to zero."]}, "run_times": {"this_property": ["r²SCAN+rVV10 single point with band energies, 6 runs (12 atoms, 24 k-points): from 5 s (bands at 26 k-points) to 41 s (bands at 320 k-points) on 16 vCPUs, summing to 2.1 min.", "BoltzTraP2, band interpolation and Boltzmann transport (12 atoms, 10 bands, 508 irreducible k-points): 11 s on 4 vCPUs (Intel Xeon).", "Together these used 34 vCPU-minutes."]}}